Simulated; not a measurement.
{"formula": "LaGdZn6Si3", "space_group": "P-6", "property": "orbital make-up of the electronic states", "method": {"name": "r²SCAN, with Löwdin's projections of the states", "program": "our DFT code", "known_error": "In our tests on 61 crystals, our DFT code and VASP agreed within 0.05 eV on a centre and 1 point on a share nine times in ten, but another choice of orbitals often changes a share by 10 to 60% of itself, and typically moves a centre by 0.1 eV, or by 0.3 for an early metal's d and 0.7 for a metal's p."}, "notes": ["Our DFT code projects the states on free atoms' orbitals, made orthogonal by Löwdin's method, and our own script averages over energy, so counts and shares are approximate.", "A shell's centre is the mean energy of the middle 80% of its filled states, over all its element's atoms, and its marks are the means around their 10% and 90% points. Its count includes its share of the bonds, so a formally empty shell has one too.", "In our tests against measurement (in arXiv:1505.05245 and arXiv:2007.11150), r²SCAN put the d states of Zn and Cd 1.6 to 3.2 eV too high.", "r²SCAN puts Gd's filled 4f states about 3 eV too high, and its empty ones too low.", "Energies are from the Fermi level, and states are counted down to −12 eV, or −17 for La 5d, Gd 5d, Zn 3d and Si 3p. A shell may have gaps between its marks, so its centre is a mean and needn't be a level. Weight in a distant band can pull a mark far out, and the centre too.", "Densities of states are of both spins, and are converged to about 5%, except beside narrow peaks and in dips. Those at the Fermi level are averaged over about 0.1 eV, so beside a steep edge they take in its tail.", "The rest of the states lies in shells that aren't named, such as most elements' outer s, or in no orbital, as between the atoms. Most metals' empty p shells aren't projected on, so their neighbours' counts and shares take in part of that weight.", "The d shells of La and Gd are wide enough to take in part of the neighbours' states, so their weight in the filled states and at the Fermi level can be too high.", "The f shell of La is empty in the free atom, so its count is mixed in from other states, and its weight in the filled states and at the Fermi level depends much on the projection.", "These states are calculated without spin–orbit coupling, which would split Gd 4f.", "The remaining notes are on the crystal's structure and ground state.", "r²SCAN can choose the wrong magnetic order in a metal."], "structure": {"cell": {"a": 7.496, "c": 4.059}, "sites": [["La", "1a", 0, 0, 0], ["Gd", "1c", "1/3", "2/3", 0], ["Zn", "3j", 0.4841, 0.1348, 0], ["Zn", "3k", 0.3685, 0.3307, 0.5], ["Si", "3k", 0.0435, 0.3395, 0.5]], "relaxed_in": "r²SCAN", "starting_structure": "a calculated one from the Open Quantum Materials Database"}, "values": {"filled_shells": {"La 5d": {"electrons_per_atom": 2.7, "centre_eV": -3.06, "lower_mark_eV": -8.0, "upper_mark_eV": -0.7}, "La 4f": {"electrons_per_atom": 0.2, "centre_eV": -2.11, "lower_mark_eV": -5.8, "upper_mark_eV": -0.5}, "Gd 5d": {"electrons_per_atom": 2.6, "centre_eV": -2.99, "lower_mark_eV": -8.0, "upper_mark_eV": -0.7}, "Gd 4f": {"electrons_per_atom": 7.1, "centre_eV": -5.79, "lower_mark_eV": -5.8, "upper_mark_eV": -5.7}, "Zn 3d": {"electrons_per_atom": 9.9, "centre_eV": -8.09, "lower_mark_eV": -8.6, "upper_mark_eV": -7.6}, "Si 3p": {"electrons_per_atom": 3.7, "centre_eV": -3.42, "lower_mark_eV": -7.0, "upper_mark_eV": -1.4}}, "states_at_the_fermi_level_per_eV_per_atom": 0.12, "mean_states_per_eV_per_atom_in_ranges_from_the_fermi_level": {"−1.5 to 0 eV": 0.25, "−0.3 to 0 eV": 0.092, "0 to 0.3 eV": 0.23, "0 to 1.5 eV": 0.77}, "shares_at_the_fermi_level_percent": {"Gd 5d": 22, "La 5d": 18, "Si 3p": 14, "La 4f": 3, "Zn 3d": 2, "Gd 4f": 2, "the rest": 39}, "states_at_the_fermi_level_per_eV_per_atom_of_its_element": {"La 5d": 0.25, "La 4f": 0.041, "Gd 5d": 0.31, "Gd 4f": 0.024, "Zn 3d": 0.004, "Si 3p": 0.062}}, "ground_state": {"method": "r²SCAN", "program": "our DFT code", "energy_above_hull_meV_per_atom": 3, "magnetic_order": "antiferromagnetic"}, "notes_on_the_results": {"notes": ["Within 1.5 eV of the Fermi level the density of states, per eV and atom and averaged over about 0.1 eV, is highest (2.06) at +1.30 eV. Within 1.5 eV of the Fermi level it is lowest (0.088) at −0.15 eV."]}, "run_times": {"this_property": ["Our DFT code, r²SCAN single point with density of states (22 atoms, 180 k-points, 800-point k-mesh for the density of states, spin-polarised): 4.6 min on 16 vCPUs (Intel Xeon)."]}}